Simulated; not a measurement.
{"formula": "MoCr2Si6", "space_group": "C222", "property": "electronic permittivity and Born charges", "method": {"name": "HSE06 perturbation theory, with the ions held, on the structure from r²SCAN", "program": "dft", "known_error": "In our tests of HSE06 on 19 crystals without moments, the electronic permittivity was typically 2% from the measured one, and at worst 35% too low."}, "notes": ["The indices and the reflectance, at normal incidence, hold well below the gap and above the vibrations, and the polarisability is by Clausius and Mossotti's relation. A single permittivity is a mean over directions, and the single index and the reflectance follow from the mean electronic permittivity. The principal indices are listed lowest first, and the birefringence is their spread.", "Tensors have x along a and y in the plane of a and b, and a Born tensor is that of the atom at its site's listed position, with a row for each direction of the field. An element's sites are numbered in the structure's order.", "The structure's stability wasn't tested in HSE06.", "The remaining notes are on the crystal's structure and ground state.", "r²SCAN puts the magnetic metals Cr, Fe and Co too low in energy beside many of their compounds, so one that has been made can seem unstable, most of all where that element is among its competing phases.", "In an intermetallic compound, boride, carbide or silicide of a transition metal, the gap in r²SCAN can be too wide as well as too narrow."], "caution": "Some of these results are doubtful; see the notes after them.", "values": {"electronic_permittivity": 23.7, "refractive_index": 4.87, "principal_refractive_indices": [4.598, 4.886, 5.101], "birefringence": 0.504, "reflectance_below_the_gap": 0.434, "electronic_polarisability_Å3_per_formula_unit": 23.2, "electronic_permittivity_tensor": [[23.9, 0, 0], [0, 26.0, 0], [0, 0, 21.1]], "born_charges_e": [{"site": "Mo", "mean": -8.39, "tensor": [[-8.15, 0, 0], [0, -8.34, 0], [0, 0, -8.69]]}, {"site": "Cr", "mean": -7.38, "tensor": [[-7.46, 0.14, 0], [-0.46, -7.54, 0], [0, 0, -7.14]]}, {"site": "Si1", "mean": 3.9, "tensor": [[3.94, 0, -1.11], [0, 3.78, 0], [-0.87, 0, 3.97]]}, {"site": "Si2", "mean": 3.84, "tensor": [[3.8, 0.23, -0.17], [0.3, 3.96, -0.58], [-0.46, -0.58, 3.76]]}]}, "structure": {"cell": {"a": 4.468, "b": 7.693, "c": 6.399}, "sites": [["Mo", "2a", 0, 0, 0], ["Cr", "4k", 0.25, 0.25, 0.6649], ["Si", "4g", 0, 0.3335, 0], ["Si", "8l", 0.2442, 0.4154, 0.3392]], "relaxed_in": "r²SCAN", "starting_structure": "a calculated one from the Alexandria database"}, "ground_state": {"method": "r²SCAN", "program": "dft", "energy_above_hull_meV_per_atom": 48, "magnetic_order": "none"}, "notes_on_the_results": {"notes": ["Where the gap without exact exchange is narrow or closed, as it is here, HSE06's electronic permittivity can be far off."]}, "run_times": {"this_property": ["HSE06 single point (9 atoms, 96 k-points): 18 s on 16 vCPUs (Intel Xeon).", "HSE06 DFPT permittivity and Born charges with their ground state (9 atoms, 96 k-points, further k-points of its own for the field's response): 74 s on 16 vCPUs (Intel Xeon).", "Together these used 25 vCPU-minutes."]}}